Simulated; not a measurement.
{"formula": "Sr6YGa(BO3)6", "space_group": "R-3", "property": "lattice thermal conductivity", "of": {"temperature_K": 600}, "method": {"name": "the phonons' Boltzmann equation with three-phonon, four-phonon and isotope scattering, and wave-like tunnelling between branches, on forces from r²SCAN", "program": "The DFT code, phono3py 4.13 and FourPhonon 1.3, with our own scripts for the force constants", "known_error": "In our test of r²SCAN near 300 K on 7 crystals with such strongly damped phonons, it was typically a factor of 1.4 from the measured value, and mostly too low."}, "notes": ["The crystal is taken as perfectly ordered, and any mixing of its elements on one kind of site, as in a solid solution, would usually lower the conductivity, and greatly if their masses differ widely.", "The conductivity is a mean over directions, for the perfect lattice as it is at 0 K, whether or not that survives to this temperature.", "The force constants were fitted to the forces in 48 randomly displaced supercells, with Born charges found by perturbation theory with r²SCAN.", "The strongest bonds set the cubic forces' share, which says little of a loosely held atom.", "The carriers' medians are weighted by the heat that each mode carries, and that of the free path needn't be the product of the other two. These medians follow whichever modes still carry the heat, so more scattering can raise them.", "Branches are counted from the lowest at each wavevector.", "The phonons' mesh has 135 wavevectors, and a listed mode's share of the heat is that of all its equivalent wavevectors together. The modes nearest Γ also stand for the longer waves that the mesh misses, so their shares, and those of the lowest frequencies, depend on the mesh. The four-phonon rates are sampled at random, so the lifetime and share of a mode that is scattered mostly that way can be far off.", "Tunnelling between branches is in the conductivity, and is left out of the shares of the heat and of the medians.", "The grains' walls are taken to scatter every phonon. The values by axis within one grain have the bulk crystal's tunnelling.", "An element's sites are numbered in the order in which the structure lists them.", "Wavevectors q are in the reciprocal axes of the conventional cell.", "The remaining notes are on the crystal's structure and ground state.", "The gap in r²SCAN is typically 20 to 30% too narrow, by our tests."], "caution": "Some of these results are doubtful; see the notes after them.", "structure": {"cell": {"a": 12.189, "c": 9.134}, "sites": [["Sr", "18f", 0.0422, 0.4715, 0.305], ["Y", "3a", 0, 0, 0], ["Ga", "3b", 0, 0, 0.5], ["B", "18f", 0.057, 0.1919, 0.2419], ["O", "18f", 0.0071, 0.2629, 0.1913], ["O", "18f", 0.0323, 0.8714, 0.1511], ["O", "18f", 0.0433, 0.1563, 0.388]], "relaxed_in": "r²SCAN", "starting_structure": "a calculated one from the Materials Cloud three-dimensional crystals database, as copied in the data set Massive Atomic Diversity"}, "values": {"conductivity_W_per_m_K": 1.4, "conductivity_by_axis_W_per_m_K": {"a": 1.3, "b": 1.3, "c": 1.5}, "isotopically_pure_conductivity_W_per_m_K": 1.4, "conductivity_in_100_nm_grains_W_per_m_K": 1.3, "conductivity_by_axis_within_one_100_nm_grain_W_per_m_K": {"a": 1.2, "b": 1.2, "c": 1.4}, "frequency_below_which_heat_is_carried_in_100_nm_grains_cm-1": {"50%": 57, "90%": 172}, "percent_of_heat_by_the_lowest_three_branches_in_100_nm_grains": 79, "lattice_thermal_diffusivity_mm2_per_s": 0.46, "isochoric_heat_capacity_MJ_per_m3_K": 2.93, "heat_carriers": {"median_free_path_nm": 9.8, "median_speed_km_per_s": 2.9, "median_lifetime_ps": 2.5, "percent_of_heat_capacity_that_carries_half_the_heat": 0.43}, "frequency_below_which_heat_is_carried_cm-1": {"50%": 55, "90%": 151}, "percent_of_heat_by_frequency_cm-1": {"0 to 50": 45, "50 to 100": 38, "100 to 150": 7, "150 to 200": 2, "200 to 250": 2, "250 to 300": 1, "over 300": 4}, "percent_of_heat_by_branch": {"1": 32, "2": 30, "3": 19, "4": 1, "5": 0, "6": 0, "7 to 96": 17}, "modes_that_carry_the_most_heat": [{"branch": 1, "at": "q = (1/3, 0, 0)", "equivalent_wavevectors": 6, "frequency_cm-1": 31, "speed_km_per_s": 2.9, "lifetime_ps": 7.4, "percent_of_heat": 7.5}, {"branch": 3, "at": "q = (1/3, 0, 0)", "equivalent_wavevectors": 6, "frequency_cm-1": 58, "speed_km_per_s": 5.0, "lifetime_ps": 2.5, "percent_of_heat": 7.3}, {"branch": 2, "at": "q = (0, 1/3, 1/5)", "equivalent_wavevectors": 6, "frequency_cm-1": 43, "speed_km_per_s": 3.1, "lifetime_ps": 7.0, "percent_of_heat": 6.3}, {"branch": 1, "at": "q = (0, 1/3, 1/5)", "equivalent_wavevectors": 6, "frequency_cm-1": 40, "speed_km_per_s": 3.1, "lifetime_ps": 6.8, "percent_of_heat": 6.0}, {"branch": 2, "at": "q = (1/3, 0, 0)", "equivalent_wavevectors": 6, "frequency_cm-1": 36, "speed_km_per_s": 3.4, "lifetime_ps": 4.3, "percent_of_heat": 5.7}, {"branch": 2, "at": "q = (1/3, 0, 1/5)", "equivalent_wavevectors": 6, "frequency_cm-1": 43, "speed_km_per_s": 3.1, "lifetime_ps": 5.7, "percent_of_heat": 5.2}, {"branch": 3, "at": "q = (0, 0, 1/5)", "equivalent_wavevectors": 2, "frequency_cm-1": 49, "speed_km_per_s": 6.3, "lifetime_ps": 4.3, "percent_of_heat": 4.5}, {"branch": 1, "at": "q = (1/3, 0, 1/5)", "equivalent_wavevectors": 6, "frequency_cm-1": 42, "speed_km_per_s": 3.3, "lifetime_ps": 3.3, "percent_of_heat": 3.4}], "heat_capacity_weighted_anharmonic_linewidth_percent_of_frequency": 5.4, "cubic_forces_at_classical_thermal_displacements_percent_of_harmonic": 19, "four_phonon_percent_of_heat_carrying_phonons_scattering": 16, "tunnelling_percent_of_conductivity": 41}, "ground_state": {"method": "r²SCAN", "program": "dft", "energy_above_hull_meV_per_atom": 0, "magnetic_order": "none"}, "notes_on_the_results": {"notes": ["The conductivity would be 12% higher without four-phonon scattering, and unchanged in the relaxation-time approximation.", "Our own correction for the longest sound waves, which phono3py's mesh samples poorly, gives 13% of the conductivity.", "Tunnelling isn't calculated again for the mean values without four-phonon scattering, with one isotope of each element and in grains, but is held at 0.55 W/(m K).", "By the fitted force constants, the lowest optical mode at Γ is 96 cm⁻¹, moving the atoms mostly perpendicular to c, with 87% of its kinetic energy on Sr and 11% on O; and the lowest mode of the waves that double the cell, at q = (1/2, 0, 1/2), is 66 cm⁻¹, with 67% of its kinetic energy on Sr and 20% on O (11% on O3).", "At 600 K its phonons are strongly damped. Heat then also shifts their frequencies, which is left out, and can change the value by a third or more.", "A separate calculation of its harmonic spectrum, by frozen waves, found no imaginary mode at its own wavevectors."]}, "run_times": {"this_property": ["Drawing of randomly displaced supercells: 3 s on 4 vCPUs (Intel Xeon).", "r²SCAN single point, 50 runs: from 11 s (128 atoms, 2 k-points) to 58 s (160 atoms, 2×2×2 k-mesh) on 16 vCPUs (AMD EPYC), summing to 16 min.", "r²SCAN single point, 2 runs (96 atoms, 2 k-points): 21 to 24 s each on 4 vCPUs (AMD EPYC).", "r²SCAN DFPT permittivity and Born charges with their ground state (32 atoms, 3×3×3 k-mesh, further k-points of its own for the field's response): 17 s on 16 vCPUs (AMD EPYC).", "phono3py and FourPhonon, phonon Boltzmann transport with three-phonon scattering and randomly sampled four-phonon processes, after a fit of force constants to given forces (32 atoms, 135 three-phonon q-points): 5.8 min on 16 vCPUs (Intel Xeon).", "Together these used 5.9 vCPU-hours."]}}